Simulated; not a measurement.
{"formula": "TmPO4", "space_group": "I4_1/amd", "property": "relaxed structure and ground state", "method": {"name": "r²SCAN", "program": "VASP 6.6.1", "in_general": "The crystal is relaxed with density functional theory in VASP, a plane-wave PAW code, using r²SCAN, a meta-GGA functional, with spin. DFT starts from a learned potential's guess (PET-MAD or PET-OMat) where that lies near the starting structure, and from the starting structure too where the guess goes far. A few collinear magnetic orders are tried wherever a moment survives, and the relaxation keeps the starting symmetry unless such an order lowers it. All this is at 0 K, for perfectly ordered crystals, without zero-point energy, spin–orbit coupling, a Hubbard U or long-range dispersion forces. VASP gives the energies, forces and stresses, and our own optimiser moves the atoms and the cell, with the stress corrected for the finite cutoff.", "caveats": ["Holding 4f in the core leaves false steps in formation energy. Beyond La's own error against measurement, our sesquioxides in plain r²SCAN are bound too weakly by 0.4 eV for each Pr, 0.2 for Nd and 0.1 for Sm, Gd or Lu, and too strongly by 0.1 for Tb to Er and 0.25 for Tm.", "The steps are smaller in halides and alloys. The energy above competing phases mostly cancels these steps. A frozen 4f shell overstates the lanthanides' contraction. In our r²SCAN tests against measured cells, insulators' volumes were typically 2% too large with Pr or Nd and 1 to 2% too small with Dy to Tm, against 0.5% too large with Y, La or Lu.", "Our PAW files hold the 4f electrons of Tm in the core, as those of a trivalent ion, so its 4f moments and levels are left out unless a method treats that shell by name."]}, "notes": ["Tm is calculated as trivalent, with its 4f electrons held in the core, so their moment and levels are left out.", "Holding 4f in the core leaves false steps in formation energy. Beyond La's own error against measurement, our sesquioxides in plain r²SCAN are bound too weakly by 0.4 eV for each Pr, 0.2 for Nd and 0.1 for Sm, Gd or Lu, and too strongly by 0.1 for Tb to Er and 0.25 for Tm. The steps are smaller in halides and alloys. The energy above competing phases mostly cancels these steps. A frozen 4f shell overstates the lanthanides' contraction. In our r²SCAN tests against measured cells, insulators' volumes were typically 2% too large with Pr or Nd and 1 to 2% too small with Dy to Tm, against 0.5% too large with Y, La or Lu."], "structure": {"origin_choice": 2, "cell": {"a": 6.802, "c": 5.947}, "sites": [["Tm", "4a", 0, 0.75, 0.125], ["P", "4b", 0, 0.25, 0.375], ["O", "16h", 0, 0.0736, 0.213]], "relaxed_in": "r²SCAN", "starting_structure": "a measured one from the Crystallography Open Database", "before_relaxation": {"space_group": "I4_1/amd", "origin_choice": 2, "cell": {"a": 6.829, "c": 5.98}, "sites": [["Tm", "4a", 0, 0.75, 0.125], ["P", "4b", 0, 0.25, 0.375], ["O", "16h", 0, 0.072, 0.213]]}}, "values": {"volume_Å3_per_atom": 11.46, "density_g_per_cm3": 6.37, "band_gap_eV": 6.98, "least_direct_gap_eV": 6.98, "magnetic_order_without_4f_moments": "none"}, "measured": ["Measured at an unlisted temperature: a = 6.829 Å and c = 5.980 Å (Ni et al., American Mineralogist 80, 21, 1995; COD 9001659). The relaxed volume is 1.3% smaller. In the measured cell, the relaxed fractional coordinates put every atom within 0.02 Å of its measured place."], "notes_on_the_results": {"notes": ["Relaxed TmPO₄: space group I4_1/amd, 12 atoms in the primitive cell, 11.46 Å³ per atom, 6.37 g/cm³", "Neighbours: Tm has 8 O (4 at 2.26 and 4 at 2.34 Å) [distorted TmO₈ triangular dodecahedron]. P has 4 O at 1.54 Å. O has 1 P at 1.54 Å and 2 Tm at 2.26 and 2.34 Å. The shortest Tm–Tm distance is 3.71 Å.", "Formation energy: −3.337 eV per atom, from hcp Tm (space group P6_3/mmc), black P (space group Cmce; measured enthalpies start from red P or else from white P, which lies higher) and O₂ molecules.", "Magnetism: no moments survive from a start with parallel spins. Tm's 4f moment is left out, since its 4f electrons are held in the core.", "Band gap (r²SCAN): 6.98 eV, direct, at Γ."]}, "run_times": {"this_calculation": ["VASP, r²SCAN single point, 2 runs (12 atoms): 80 s (144 k-points) and 99 s (32 k-points, spin-polarised, light settings) on 4 vCPUs (AMD EPYC).", "The learned potential PET-OMat, finite-difference Hessian to precondition DFT's relaxation (12 atoms): 10 s on 4 vCPUs (Intel Xeon).", "VASP, r²SCAN relaxation (12 atoms, 32 k-points, 2 steps): 1.9 min on 4 vCPUs (AMD EPYC).", "VASP, r²SCAN single point with band energies (12 atoms, 4×4×4 k-mesh, bands at 53 k-points): 3.4 min on 4 vCPUs (AMD EPYC).", "Together these used 34 vCPU-minutes."]}}